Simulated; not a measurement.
{"material": "amorphous SiO₂/largely crystalline HfO₂ with an oxide layer of 75% Li and 25% Dy", "family": "dipole layers between amorphous silica and largely crystalline hafnia", "design": {"dopant": "Li", "codopant": "Dy", "share": 25}, "added_cations_1e14_per_cm2": {"Dy": 1.81, "Li": 5.44}, "method": "Learned potentials made this structure. NEP89 quenched the two films, and PET-MAD relaxed them, and then, with every mass set to 25 u, melted the middle of the stack at 5000 K, held it at 3200 K for 4.5 ps, cooled it to 1400 K in 9 ps and then to 100 K, and relaxed it. r²SCAN in our DFT code at 500 eV (PAW, Γ point, dipole correction) then relaxed it for up to 12 steps, towards 0.12 eV/Å. Atoms tagged 0 stayed where the potentials put them, and those tagged 2 moved as one body. The undoped stacks' and crystalline oxides' values were calculated beforehand in our DFT code, with the same PAW files. A threshold shift is the vacuum step of a blank, which is the same stack with a layer of HfO₂, less this stack's. The learned potential is poor for open 4f shells, so it melted Y in place of Dy, and only the DFT relaxation tells the two apart. There Dy is trivalent, with its 4f electrons held in the core, so their levels are left out of the gap.", "check_against_measurements": "This method missed its check: for six elements, differences between mean shifts were 0.32 V off, where 0.25 was allowed and predicting no change gives 0.44. That supports a large change's direction, and not its size. The other quantities are unchecked. Measured with Dy alone, in other stacks: about −0.25 V from a 1 nm cap, of which an unknown share reached the interface (Van Elshocht et al., Journal of Vacuum Science and Technology B 27, 209, 2009). No measured shift was compared for Li.", "limits": "There is no silicon channel, gate metal or fixed charge, and the layer was put at the interface by hand. The potentials have no explicit long-range electrostatics. PET-MAD's energies favour large dipoles more than r²SCAN's do, so it probably exaggerates differences between layers. The slab's free faces can set its gap. The melt's height is fixed by an assumed volume for each oxide, which the added thickness mostly repeats.", "note": "This is one small glass. Its step scatters from glass to glass by 0.6 to 1.2 V, depending on the layer, so only the mean of many is a prediction. A state's shares are as our DFT code divides it among the atoms, and another division would give other shares.", "caution": "Some of these results are doubtful; see the notes after them.", "zero_of_the_shifts": "The blank only adds HfO₂ to HfO₂, which should shift nothing, yet its vacuum step lies 0.26 ± 0.05 V from that of the stack with no layer, for an unknown cause. So the zero of these shifts is unsure by about that much, and those from the blank were mostly more negative than the measured ones.", "threshold_shift_of_all_cells_V": {"mean": -0.707, "standard_error": 0.075, "cells": 128, "mean_from_the_stack_with_no_layer": -0.443}, "r2SCAN": {"vacuum_step_hafnia_less_silica_eV": 0.289, "slab_gap_eV": 3.92, "highest_filled_state_shares": {"O": 0.95, "Si": 0.0, "Hf": 0.05, "Li": 0.0, "Dy": 0.0}, "lowest_empty_state_shares": {"O": 0.66, "Si": 0.33, "Hf": 0.0, "Li": 0.01, "Dy": 0.0}, "threshold_shift_V": -2.111, "largest_force_left_eV_per_angstrom": 0.168, "dopants": {"Dy": {"effective_coordination_number": 4.85, "oxygen_bond_angstrom": 2.255, "share_of_its_oxygens_on_Si": 0.44, "share_of_its_oxygens_on_Hf": 0.56}, "Li": {"effective_coordination_number": 3.26, "oxygen_bond_angstrom": 1.925, "share_of_its_oxygens_on_Si": 0.47, "share_of_its_oxygens_on_Hf": 0.71}}, "Si_O_Si_bridges": 41, "oxygens_on_one_Si": 13, "O_O_bonds": 0}, "structure_from_the_learned_potentials": {"cell_angstrom": [10.5, 10.5, 28.0], "elements": "O O Si O O O O O O Si Si Si Si O O Si O Si O O O Si Si O O Si O O Si O O O O Si O Si Si O O Si O O O O O O O O Si O O O Si O O O O Si Si Si Si O Si Si O O O O O Si O O Hf O O Hf O Hf Hf O O O Hf Hf O O Hf O Hf O Hf O O O Hf O Hf O O O O O Hf O O O O O O O O O O O O O O O O Hf O O Hf Hf O O O Hf O O Hf Hf O O O Hf O O Hf Hf O Hf Hf Hf Li O Li Dy O O Li O O Dy Li Li Li O", "tags": "11001001010010001110111011101010100111100110100101100101011000010011101021212121212121112222221211111221222211121111211111121122221122221221212211111111111111", "positions_angstrom": [[9.168, 2.965, 15.648], [4.398, 8.29, 10.031], [0.344, 5.976, 6.3], [9.718, 9.804, 5.489], [8.908, 0.993, 11.102], [4.152, 6.838, 7.987], [7.251, 0.693, 5.373], [8.208, 3.47, 10.614], [0.529, 8.757, 7.607], [9.283, 2.517, 11.329], [0.458, 9.596, 8.979], [3.5, 6.407, 6.56], [6.903, 9.11, 13.268], [6.832, 5.11, 6.85], [0.654, 3.058, 8.032], [5.507, 4.121, 6.718], [7.03, 10.21, 9.852], [8.411, 10.034, 10.712], [8.029, 5.658, 9.262], [6.113, 8.684, 7.993], [2.529, 1.888, 9.702], [4.848, 3.994, 9.755], [7.596, 4.972, 10.683], [4.323, 5.068, 6.103], [0.525, 8.557, 12.722], [1.554, 8.35, 11.553], [1.763, 6.769, 10.965], [5.189, 3.599, 8.226], [0.985, 2.077, 9.267], [5.562, 2.706, 5.846], [7.79, 5.609, 12.137], [8.28, 10.356, 7.576], [0.785, 3.794, 14.167], [6.818, 10.139, 8.259], [4.544, 0.043, 5.457], [3.51, 1.672, 10.982], [3.133, 5.966, 11.003], [5.51, 8.732, 12.429], [9.543, 9.305, 9.803], [5.759, 1.071, 6.01], [3.595, 9.379, 7.607], [7.457, 7.875, 14.155], [5.954, 4.899, 10.499], [9.48, 6.137, 7.23], [2.769, 1.943, 12.368], [8.721, 3.647, 7.58], [3.735, 7.748, 5.598], [1.528, 9.179, 10.14], [0.486, 8.895, 5.973], [0.232, 2.651, 10.591], [9.239, 2.826, 12.916], [1.92, 6.02, 6.778], [4.563, 8.34, 8.411], [0.347, 1.31, 14.621], [1.916, 9.595, 5.528], [3.426, 4.877, 9.879], [0.292, 7.362, 5.404], [4.362, 9.185, 11.4], [4.426, 5.195, 15.139], [8.717, 0.44, 6.105], [3.476, 9.358, 5.979], [0.119, 4.393, 5.821], [10.071, 3.192, 6.816], [10.053, 2.729, 14.326], [9.642, 1.796, 6.103], [0.574, 0.648, 8.603], [3.029, 8.707, 12.213], [4.239, 0.222, 10.998], [4.027, 6.04, 12.251], [8.234, 5.179, 7.717], [8.024, 9.322, 12.096], [5.866, 0.78, 7.606], [6.631, 5.868, 21.1], [1.273, 0.214, 16.946], [4.882, 6.982, 20.809], [6.545, 1.428, 17.373], [6.63, 4.495, 22.572], [4.873, 4.138, 18.494], [1.384, 3.205, 22.2], [6.902, 8.456, 18.411], [3.133, 4.496, 22.571], [5.016, 0.08, 16.995], [8.383, 8.455, 22.196], [3.154, 1.5, 17.279], [1.385, 9.71, 20.614], [3.105, 3.063, 18.759], [8.344, 4.531, 18.503], [6.909, 3.11, 18.383], [3.131, 5.868, 21.098], [3.132, 9.745, 22.572], [10.132, 0.622, 21.096], [10.132, 4.498, 22.573], [3.132, 2.055, 22.627], [6.632, 7.305, 22.625], [1.393, 9.435, 18.499], [1.384, 4.459, 20.617], [10.145, 6.866, 17.168], [6.546, 5.536, 18.98], [4.864, 7.81, 17.035], [4.722, 2.704, 10.696], [4.552, 5.187, 16.794], [8.38, 4.46, 20.618], [8.383, 3.204, 22.2], [9.141, 8.7, 16.512], [10.132, 2.056, 22.624], [3.131, 7.304, 22.623], [4.882, 1.733, 20.81], [10.132, 7.308, 22.624], [1.548, 2.763, 16.811], [10.18, 8.276, 18.748], [6.552, 10.236, 14.341], [8.381, 9.709, 20.612], [8.375, 5.774, 16.875], [10.166, 0.426, 18.914], [6.617, 0.393, 19.013], [3.109, 0.309, 18.924], [8.382, 6.984, 20.809], [3.169, 5.591, 18.912], [9.995, 3.155, 18.352], [2.373, 2.445, 14.238], [3.072, 8.292, 18.718], [5.887, 5.4, 14.478], [10.252, 1.634, 17.032], [6.632, 0.619, 21.1], [1.325, 5.552, 16.989], [3.336, 6.447, 15.056], [10.132, 9.748, 22.566], [1.383, 8.455, 22.196], [4.882, 9.706, 20.615], [1.384, 1.736, 20.81], [8.57, 9.535, 18.426], [1.383, 4.168, 18.446], [4.883, 4.457, 20.615], [6.633, 2.055, 22.626], [6.633, 9.746, 22.571], [4.883, 8.452, 22.199], [10.12, 5.624, 18.947], [8.382, 1.736, 20.809], [3.132, 0.619, 21.101], [3.122, 6.859, 17.217], [1.382, 6.985, 20.808], [4.986, 9.216, 18.479], [10.131, 5.87, 21.101], [4.883, 3.204, 22.198], [7.4, 9.045, 15.697], [1.423, 8.107, 16.703], [4.852, 0.066, 15.066], [0.215, 8.898, 14.906], [3.268, 1.058, 15.26], [10.183, 6.751, 15.036], [6.475, 6.826, 17.577], [3.664, 3.882, 14.58], [8.368, 0.64, 16.979], [8.127, 5.906, 14.408], [3.893, 7.399, 13.539], [5.768, 5.421, 12.552], [1.261, 5.476, 14.989], [4.886, 2.602, 17.068]]}, "structure_after_r2SCAN": {"cell_angstrom": [10.5, 10.5, 28.0], "elements": "O O Si O O O O O O Si Si Si Si O O Si O Si O O O Si Si O O Si O O Si O O O O Si O Si Si O O Si O O O O O O O O Si O O O Si O O O O Si Si Si Si O Si Si O O O O O Si O O Hf O O Hf O Hf Hf O O O Hf Hf O O Hf O Hf O Hf O O O Hf O Hf O O O O O Hf O O O O O O O O O O O O O O O O Hf O O Hf Hf O O O Hf O O Hf Hf O O O Hf O O Hf Hf O Hf Hf Hf Li O Li Dy O O Li O O Dy Li Li Li O", "tags": "11001001010010001110111011101010100111100110100101100101011000010011101021212121212121112222221211111221222211121111211111121122221122221221212211111111111111", "positions_angstrom": [[9.396, 2.709, 15.574], [4.453, 8.192, 10.051], [0.344, 5.976, 6.3], [9.718, 9.804, 5.489], [8.978, 0.942, 11.084], [4.152, 6.838, 7.987], [7.251, 0.693, 5.373], [8.367, 3.405, 10.45], [0.529, 8.757, 7.607], [9.377, 2.465, 11.273], [0.458, 9.596, 8.979], [3.5, 6.407, 6.56], [7.045, 9.063, 13.278], [6.832, 5.11, 6.85], [0.654, 3.058, 8.032], [5.507, 4.121, 6.718], [7.07, 10.189, 9.849], [8.458, 9.993, 10.699], [8.047, 5.701, 9.212], [6.113, 8.684, 7.993], [2.638, 1.926, 9.44], [4.922, 3.95, 9.778], [7.741, 4.886, 10.572], [4.323, 5.068, 6.103], [0.52, 8.486, 12.496], [1.661, 8.359, 11.444], [2.005, 6.806, 10.917], [5.189, 3.599, 8.226], [1.052, 2.065, 9.222], [5.562, 2.706, 5.846], [8.068, 5.628, 11.916], [8.28, 10.356, 7.576], [0.946, 3.494, 13.898], [6.818, 10.139, 8.259], [4.544, 0.043, 5.457], [3.54, 1.569, 10.748], [3.463, 6.184, 10.881], [5.528, 9.103, 12.528], [9.566, 9.256, 9.778], [5.759, 1.071, 6.01], [3.595, 9.379, 7.607], [7.245, 7.605, 13.912], [6.112, 4.754, 10.496], [9.48, 6.137, 7.23], [2.64, 1.578, 12.045], [8.721, 3.647, 7.58], [3.735, 7.748, 5.598], [1.608, 9.183, 10.037], [0.486, 8.895, 5.973], [0.349, 2.578, 10.59], [9.228, 2.827, 12.848], [1.92, 6.02, 6.778], [4.563, 8.34, 8.411], [0.347, 1.036, 14.299], [1.916, 9.595, 5.528], [3.592, 4.923, 9.914], [0.292, 7.362, 5.404], [4.418, 9.236, 11.36], [4.728, 4.638, 14.617], [8.717, 0.44, 6.105], [3.476, 9.358, 5.979], [0.119, 4.393, 5.821], [10.071, 3.192, 6.816], [10.169, 2.534, 14.166], [9.642, 1.796, 6.103], [0.574, 0.648, 8.603], [3.071, 8.832, 12.169], [4.322, 0.15, 10.626], [4.466, 6.384, 12.026], [8.234, 5.179, 7.717], [8.108, 9.242, 12.071], [5.866, 0.78, 7.606], [6.978, 5.193, 20.482], [1.509, -0.432, 16.31], [5.229, 6.306, 20.191], [6.853, 0.677, 16.501], [6.977, 3.82, 21.954], [5.326, 3.403, 17.869], [1.731, 2.529, 21.582], [7.222, 7.831, 17.742], [3.48, 3.82, 21.953], [5.168, -0.588, 16.383], [8.73, 7.779, 21.578], [3.514, 0.868, 16.707], [1.732, 9.034, 19.996], [3.513, 2.406, 18.144], [8.725, 3.801, 17.797], [7.277, 2.404, 17.573], [3.478, 5.193, 20.48], [3.479, 9.07, 21.954], [10.479, -0.054, 20.478], [10.479, 3.822, 21.955], [3.48, 1.379, 22.009], [6.98, 6.629, 22.007], [1.732, 8.807, 17.925], [1.731, 3.784, 19.998], [10.475, 6.275, 16.651], [6.917, 4.785, 18.373], [5.222, 7.172, 16.436], [4.737, 2.648, 10.682], [4.855, 4.529, 16.264], [8.728, 3.784, 20.0], [8.73, 2.529, 21.582], [9.329, 8.082, 16.004], [10.479, 1.381, 22.006], [3.478, 6.629, 22.005], [5.229, 1.058, 20.192], [10.479, 6.632, 22.006], [1.916, 2.183, 16.222], [10.508, 7.678, 18.186], [6.929, 10.174, 14.444], [8.728, 9.034, 19.994], [8.645, 5.298, 16.355], [10.554, -0.219, 18.351], [6.914, -0.246, 18.29], [3.397, -0.332, 18.332], [8.729, 6.309, 20.191], [3.479, 4.942, 18.345], [10.461, 2.508, 17.986], [2.472, 2.076, 13.953], [3.43, 7.658, 18.172], [6.192, 4.924, 14.023], [10.577, 1.066, 16.608], [6.979, -0.057, 20.482], [1.662, 4.978, 16.424], [3.615, 5.872, 14.584], [10.478, 9.072, 21.948], [1.73, 7.779, 21.578], [5.229, 9.031, 19.997], [1.731, 1.061, 20.191], [8.88, 8.959, 17.858], [1.792, 3.571, 17.876], [5.23, 3.782, 19.996], [6.98, 1.379, 22.008], [6.98, 9.07, 21.953], [5.23, 7.777, 21.581], [10.445, 4.982, 18.325], [8.729, 1.06, 20.191], [3.479, -0.056, 20.482], [3.452, 6.224, 16.712], [1.729, 6.309, 20.19], [5.295, 8.597, 17.898], [10.478, 5.194, 20.482], [5.23, 2.528, 21.58], [7.237, 8.043, 15.742], [1.759, 7.524, 16.195], [4.981, -0.316, 14.456], [0.48, 8.628, 14.668], [3.417, 0.526, 14.665], [10.479, 6.343, 14.526], [6.795, 6.104, 17.108], [3.955, 3.361, 13.994], [8.807, 0.073, 16.464], [8.383, 5.721, 14.08], [4.276, 7.297, 13.611], [6.1, 5.634, 12.328], [1.567, 5.193, 14.433], [5.23, 1.92, 16.37]]}, "notes_on_the_results": {"known_limit": "Where our DFT code holds a lanthanide's 4f shell in the core, it uses pslibrary's PAW files with an added f projector. That projector was set by agreement with VASP, so a repeat in VASP isn't wholly independent. "}, "run_times": ["melt and quench of 2 cells with the learned potential PET-MAD, 64 runs (158 atoms): 2,567 to 4,824 s each on 4 vCPUs (AMD EPYC, Intel Xeon).", "r²SCAN relaxation in our DFT code, 128 runs (158 atoms): 110 to 700 s each on 16 vCPUs (AMD EPYC, Intel Xeon).", "HSE06 single point in our DFT code, 4 runs (158 atoms): 462 to 659 s each on 16 vCPUs (AMD EPYC)."]}